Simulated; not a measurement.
{"case": "C in place of Si at the interface of Er₃Si₅(11-21) on Si(001)", "method": "The results below are calculated by density functional theory, and not measured. Each follows the name of its functional. The learned potential PET-MAD relaxed 270 starting structures. From its lowest and undistorted sites, r²SCAN in our DFT code (PAW, 500 eV, Gaussian smearing of 0.1 eV) relaxed 28 to 0.02 eV/Å on a shifted 3×3 k-mesh, and gave the listed sites' values on 6×6. The slab has a dipole correction. Its two ends are held, at the distance that PET-MAD's relaxation or else the clean cell gave, unless r²SCAN's stress across it was over 0.3 GPa and so reset that. HSE06, also in our DFT code, ran on the whole cell at r²SCAN's structures. Its value is its difference from r²SCAN on 2×2, added to r²SCAN's. Band edges are the bulk crystal's in the same functional, placed in the cell by the potential at its atoms. For the lower density, only each region's lowest site, and any undistorted rival of a distorted one, were relaxed again by r²SCAN in a wider cell, with spin where they had it and values on 2×2. The meshes leave a change of under about 0.03 eV between the densities unresolved. Er is trivalent, with its 4f shell in the core, and PET-MAD was given Y in its place. A site has spin only where a moment is given. Nothing has spin–orbit coupling.", "check_against_measurements": "This method failed its check against measurements: r²SCAN missed 14 segregation and partition energies at silicides and germanides by 0.46 eV (root mean square), against 0.28 eV for guessing zero, though nearly all of those rest on one study each and about half weren't at equilibrium. Its shifts at the lowest site missed 22 measured changes in the effective barrier, mostly at unknown densities of dopant, by 0.26 eV, against 0.29 eV for guessing no change, and had the right sign for only 11 of the 15 that were 0.1 eV or more. No measurement tested the segregation energy from the semiconductor's interior, which site is lowest, the barriers themselves, or any value in HSE06 or at the lower density.", "numerical_checks": "In 24 cases at contacts, r²SCAN single points in VASP came within 0.08 eV of our DFT code's for one segregation energy each and any shift, and a finer k-mesh moved those by up to 0.04 eV. A longer search found no lower site for that energy but for a form of Se in Si that only a dense sheet can take. A slab thinner by a fifth moved four dopants' energies at one contact by up to 0.07 eV from the semiconductor's interior and 0.13 eV from the metal's.", "limits": "This is one ordered interface at 0 K, with one dopant atom in each cell. It has no steps, dislocations, vacancies, clusters or second phases, which can dominate a real sample, and nothing tests whether so much of the dopant would dissolve.", "interface": "Calculated figures here are r²SCAN's, unless another method is named. Er₃Si₅ (AlB₂ type with ordered vacancies, space group P-62m, with a = 6.52 and c = 4.12 Å before straining) is laid with its (11-21) face on Si(001), and its [−1 1 0 0] direction along the semiconductor's [0 1 0]. The semiconductor has r²SCAN's own lattice, and the contact is strained to fit it, by −3.7% along that direction and +3.6% across it. This orientation was picked because it fits a small cell, and needn't be the one in which a real film grows. The Si ends in a plane of 4 Si, with 1 bond between those atoms. The next plane has 2 Si, and the one over it 1 Si. At the interface, 1 Si lies off the contact's own sites, and is counted with it. The bonds from the semiconductor to the contact, up to 1.2 times the sum of the covalent radii, are 5 Si–Si of 2.31 to 2.43 Å and 4 Si–Er of 3.00 to 3.33 Å. The contact lacks 1 Si, whose site 2.0 Å over the boundary is empty. The slab has 29 Å of the semiconductor under 15 Å of the contact. The contact's far face is held on the strained crystal's sites, and is bare. Hydrogen closes every bond of the semiconductor's far face. The learned potential PET-MAD searched over where each crystal ends and how the two lie, with single atoms of Er and Si added or removed, and r²SCAN relaxed 10 of its lowest structures. The lowest of those was taken. Short anneals with that potential then found no lower arrangement of the same atoms, and in r²SCAN another is only 0.18 eV higher. Er has its 4f shell in the core, and in that search the learned potential treated it as yttrium. The search may have missed a lower structure, and kept only abrupt ones, so any mixing or further reaction of the two crystals is left out. The structure wasn't compared with a measured one.", "definitions": "The segregation energy is that of the cell with C on the lowest site found at the interface, less that with it on the lowest found in one side's interior, both in place of Si. It is negative where the dopant prefers the interface, which reaches from about 3.6 Å under the boundary to 3.4 Å over it. The boundary is the height at which Si, below, meets Er₃Si₅. The energies in sites count from that lowest site at the interface. Every cell is neutral and has one dopant, so in an interior too the dopants form a sheet. Its carriers can pass to the other side, 1 to 2 nm away, so that reference isn't a bulk crystal's at a set Fermi level. The shift is the doped cell's barrier for electrons less the clean cell's, from the electrostatic potential at the deep atoms of each side, so that it includes any band bending in the first 1 to 2 nm. The barrier for holes changes by as much the other way. A barrier lies between the Fermi level and a band edge of bulk Si, and is negative where the Fermi level is in that band. C was also tried in place of Er or as an interstitial, with DFT only where the potential put that near the lowest. Sites that replace different atoms are compared at the chemical potentials that the crystals Si and Er₃Si₅ set.", "warnings": ["HSE06 had a coarse k-mesh here, on which other contacts' shifts were up to about 0.1 eV off.", "Some of these results are doubtful; see the notes after them."], "dopant_density_in_1e14_per_cm2": 1.69, "segregation_energy_eV": {"from the interior of Si": {"r2SCAN": -0.53, "HSE06": -0.47}, "from the interior of Er₃Si₅": {"r2SCAN": -0.79, "HSE06": -0.9}}, "electron_barrier_shift_eV": {"r2SCAN": -0.09, "HSE06": -0.13}, "lowest_site_at_the_interface": {"relaxed_in": "r2SCAN", "place": "the first atomic layer of Er₃Si₅", "sort": "in place of Si", "height_over_the_boundary_A": 0.5, "neighbours": "3 Si at 1.90 to 1.94 Å and 1 Er at 2.51 Å", "replaces_atom": 98, "moved_off_that_site_A": 0.5}, "partition_energy_eV": {"inside Er₃Si₅ less inside Si": {"r2SCAN": 0.26, "HSE06": 0.43}}, "barriers_eV": {"r2SCAN": {"clean": {"for electrons": 0.58, "for holes": 0.2}, "doped": {"for electrons": 0.49, "for holes": 0.29}}, "HSE06": {"clean": {"for electrons": 0.77, "for holes": 0.38}, "doped": {"for electrons": 0.64, "for holes": 0.51}}}, "at_a_lower_density_in_r2SCAN": {"dopant_density_in_1e14_per_cm2": 0.42, "segregation_energy_eV": {"from the interior of Si": -0.44, "from the interior of Er₃Si₅": -0.88}, "electron_barrier_shift_eV": -0.01, "neighbours_at_the_interface": "4 Si at 1.98 to 2.00 Å"}, "over_all_sorts_of_site_in_r2SCAN": {"lowest_sort": {"at the interface": "as an interstitial", "inside Si": "in place of Si", "inside Er₃Si₅": "as an interstitial"}, "segregation_energy_eV": {"from the interior of Si": -1.21, "from the interior of Er₃Si₅": -1.05}, "electron_barrier_shift_eV": 0.06}, "sites": [{"relaxed_in": "r2SCAN", "place": "the interior of Si", "sort": "in place of Si", "height_over_the_boundary_A": -14.2, "neighbours": "4 Si at 2.02 to 2.03 Å", "replaces_atom": 66, "counts_as_the_interface": false, "energy_eV": {"r2SCAN": 0.53, "HSE06": 0.47}}, {"relaxed_in": "r2SCAN", "place": "the seventh atomic layer of Si", "sort": "in place of Si", "height_over_the_boundary_A": -8.8, "neighbours": "4 Si at 2.02 Å", "replaces_atom": 70, "counts_as_the_interface": false, "energy_eV": {"r2SCAN": 0.44}}, {"relaxed_in": "r2SCAN", "place": "the third atomic layer of Si", "sort": "in place of Si", "height_over_the_boundary_A": -3.4, "neighbours": "4 Si at 2.00 to 2.01 Å", "replaces_atom": 91, "counts_as_the_interface": true, "energy_eV": {"r2SCAN": 0.11, "HSE06": 0.03}, "electron_barrier_shift_eV": {"r2SCAN": -0.03, "HSE06": -0.04}}, {"relaxed_in": "r2SCAN", "place": "the first atomic layer of Si", "sort": "in place of Si", "height_over_the_boundary_A": -0.8, "neighbours": "4 Si at 1.96 to 2.02 Å", "replaces_atom": 93, "counts_as_the_interface": true, "energy_eV": {"r2SCAN": 0.17}, "electron_barrier_shift_eV": {"r2SCAN": 0.02}}, {"relaxed_in": "r2SCAN", "place": "the interface", "sort": "as an interstitial", "height_over_the_boundary_A": 0.5, "neighbours": "3 Si at 1.90 to 1.93 Å and 2 Er at 2.56 to 2.72 Å", "largest_move_of_another_atom_A": 1.4, "counts_as_the_interface": true, "energy_eV": {"r2SCAN": -0.68, "HSE06": -0.69}, "electron_barrier_shift_eV": {"r2SCAN": 0.06, "HSE06": 0.07}}, {"relaxed_in": "r2SCAN", "place": "the first atomic layer of Er₃Si₅", "sort": "in place of Si", "height_over_the_boundary_A": 0.5, "neighbours": "3 Si at 1.90 to 1.94 Å and 1 Er at 2.51 Å", "replaces_atom": 98, "moved_off_that_site_A": 0.5, "counts_as_the_interface": true, "energy_eV": {"r2SCAN": 0.0, "HSE06": 0.0}, "electron_barrier_shift_eV": {"r2SCAN": -0.09, "HSE06": -0.13}}, {"relaxed_in": "r2SCAN", "place": "the first atomic layer of Er₃Si₅", "sort": "in place of Si", "height_over_the_boundary_A": 0.5, "neighbours": "2 Si at 1.90 to 1.91 Å and 2 Er at 2.41 to 2.45 Å", "replaces_atom": 102, "moved_off_that_site_A": 0.6, "counts_as_the_interface": true, "energy_eV": {"r2SCAN": 0.01, "HSE06": 0.09}, "electron_barrier_shift_eV": {"r2SCAN": 0.09, "HSE06": 0.11}}, {"relaxed_in": "r2SCAN", "place": "the first atomic layer of Er₃Si₅", "sort": "in place of Si", "height_over_the_boundary_A": 0.6, "neighbours": "3 Si at 1.94 to 2.00 Å and 2 Er at 2.54 to 2.67 Å", "replaces_atom": 102, "largest_move_of_another_atom_A": 0.6, "counts_as_the_interface": true, "energy_eV": {"r2SCAN": 0.08}, "electron_barrier_shift_eV": {"r2SCAN": -0.06}}, {"relaxed_in": "r2SCAN", "place": "the interface", "sort": "as an interstitial", "height_over_the_boundary_A": 0.9, "neighbours": "2 Si at 1.82 to 1.83 Å and 2 Er at 2.30 to 2.34 Å", "counts_as_the_interface": true, "energy_eV": {"r2SCAN": -0.63}, "electron_barrier_shift_eV": {"r2SCAN": -0.04}}, {"relaxed_in": "r2SCAN", "place": "the interior of Er₃Si₅", "sort": "in place of Si", "height_over_the_boundary_A": 7.5, "neighbours": "2 Si at 1.89 to 1.91 Å and 3 Er at 2.38 to 2.39 Å", "replaces_atom": 117, "moved_off_that_site_A": 1.1, "counts_as_the_interface": false, "energy_eV": {"r2SCAN": 0.83}}, {"relaxed_in": "r2SCAN", "place": "the interior of Er₃Si₅", "sort": "as an interstitial", "height_over_the_boundary_A": 7.6, "neighbours": "3 Si at 1.91 to 1.99 Å and 3 Er at 2.36 to 2.50 Å", "largest_move_of_another_atom_A": 0.8, "counts_as_the_interface": false, "energy_eV": {"r2SCAN": 0.37}}, {"relaxed_in": "r2SCAN", "place": "the interior of Er₃Si₅", "sort": "in place of Si", "height_over_the_boundary_A": 9.4, "neighbours": "2 Si at 1.89 to 1.90 Å and 3 Er at 2.56 to 2.69 Å", "replaces_atom": 127, "moved_off_that_site_A": 0.9, "counts_as_the_interface": false, "energy_eV": {"r2SCAN": 0.79, "HSE06": 0.9}}], "change_in_an_electrons_potential_energy": {"about": "In r²SCAN, with the dopant on that lowest site: the median over the other atoms in slices of 4 Å, against the deep atoms of Si.", "height_over_the_boundary_A": [-29, -26, -22, -18, -14, -10, -6, -2, 2, 6, 10, 14], "eV": [0.0, 0.0, 0.0, 0.0, 0.0, 0.0, 0.0, 0.01, 0.02, 0.07, 0.08, 0.1]}, "structures": {"about": "Cartesian positions in Å, both relaxed in r²SCAN. The doped one has the lowest site at the interface, and began from PET-MAD's relaxed structure. Atoms count from 1.", "cell": [[7.6993, 0.0, 0.0], [0.0, 7.6993, 0.0], [0.0, 0.0, 58.9271]], "boundary_z": 36.98, "held_atoms": [1, 2, 9, 10, 17, 18, 25, 26, 33, 34, 35, 36, 37, 38, 39, 40, 138, 139, 140, 141, 142, 143, 144, 145], "clean": ["Si 1.615 5.769 7.873", "Si 1.963 7.694 9.159", "Si 3.884 3.845 10.519", "Si 3.847 5.770 11.878", "Si 5.772 1.921 13.239", "Si 5.775 3.846 14.600", "Si 0.000 7.695 15.962", "Si 7.700 1.922 17.323", "Si 1.615 1.920 7.874", "Si 1.963 3.845 9.159", "Si 3.884 7.695 10.518", "Si 3.847 1.920 11.879", "Si 5.772 5.770 13.239", "Si 5.775 7.695 14.600", "Si 0.000 3.846 15.962", "Si 7.700 5.770 17.324", "Si 5.465 5.769 7.873", "Si 5.813 7.694 9.159", "Si 0.034 3.845 10.518", "Si 7.697 5.770 11.878", "Si 1.922 1.921 13.239", "Si 1.925 3.846 14.600", "Si 3.850 7.695 15.961", "Si 3.850 1.921 17.321", "Si 5.465 1.920 7.873", "Si 5.813 3.845 9.159", "Si 0.034 7.695 10.518", "Si 7.697 1.920 11.878", "Si 1.922 5.770 13.239", "Si 1.925 7.695 14.600", "Si 3.850 3.846 15.961", "Si 3.849 5.771 17.322", "H 0.142 5.769 7.671", "H 2.182 5.769 6.500", "H 2.180 1.920 6.500", "H 0.142 1.920 7.673", "H 3.991 5.769 7.671", "H 6.031 5.769 6.500", "H 3.992 1.920 7.669", "H 6.032 1.920 6.500", "Si 1.926 5.771 18.685", "Si 1.926 7.697 20.045", "Si 3.851 3.846 21.412", "Si 3.851 5.774 22.771", "Si 5.779 1.920 24.134", "Si 5.778 3.849 25.491", "Si 0.004 7.696 26.875", "Si 0.005 1.936 28.227", "Si 1.942 5.762 29.595", "Si 1.930 0.005 30.935", "Si 3.871 3.848 32.411", "Si 1.926 1.922 18.684", "Si 1.927 3.846 20.047", "Si 3.851 7.697 21.408", "Si 3.851 1.920 22.774", "Si 5.780 5.773 24.130", "Si 5.784 7.694 25.497", "Si 0.003 3.852 26.855", "Si 0.005 5.763 28.237", "Si 1.948 1.926 29.573", "Si 1.977 3.831 30.963", "Si 3.859 0.021 32.294", "Si 5.774 5.771 18.684", "Si 5.774 7.697 20.044", "Si 7.699 3.846 21.405", "Si 7.699 5.772 22.763", "Si 1.921 1.921 24.130", "Si 1.921 3.850 25.484", "Si 3.849 7.692 26.841", "Si 3.848 1.921 28.188", "Si 5.757 5.768 29.574", "Si 5.757 0.011 30.903", "Si 0.003 3.819 32.230", "Si 5.774 1.922 18.683", "Si 5.773 3.846 20.046", "Si 7.699 7.697 21.404", "Si 7.699 1.921 22.766", "Si 1.921 5.775 24.126", "Si 1.918 7.696 25.493", "Si 3.846 3.850 26.839", "Si 3.845 5.770 28.204", "Si 5.756 1.938 29.559", "Si 5.740 3.846 30.945", "Si 7.675 0.009 32.251", "Si 3.876 5.853 33.714", "Si 5.837 1.866 35.117", "Si 5.760 3.864 36.368", "Si 3.871 1.869 33.757", "Si 5.871 5.785 35.003", "Si 6.613 7.634 36.326", "Si 0.004 5.749 33.540", "Si 1.863 1.847 35.014", "Si 1.833 3.895 36.179", "Si 5.948 6.898 38.513", "Si 7.677 1.924 33.620", "Si 1.863 5.878 34.959", "Si 1.401 7.690 36.438", "Si 3.659 4.083 37.575", "Er 5.676 3.975 39.400", "Er 3.044 6.722 39.163", "Er 0.394 1.217 38.985", "Si 0.079 3.909 37.706", "Si 3.244 2.158 38.978", "Si 5.222 1.135 39.633", "Si 0.239 5.863 39.315", "Er 3.417 1.698 41.843", "Er 0.677 4.452 41.851", "Er 5.841 6.790 41.637", "Si 6.653 1.963 41.486", "Si 0.972 7.603 41.480", "Si 3.501 4.554 41.106", "Si 2.927 6.532 42.212", "Si 5.469 3.890 42.260", "Er 1.055 7.014 44.403", "Er 6.006 2.046 44.413", "Er 3.428 4.463 44.232", "Si 4.252 7.311 44.085", "Si 6.288 5.265 44.103", "Si 1.043 2.055 43.442", "Si 0.550 4.080 44.739", "Si 3.055 1.566 44.741", "Er 6.353 4.620 46.962", "Er 3.604 7.373 46.951", "Er 1.033 2.058 46.776", "Si 1.843 4.913 46.637", "Si 3.888 2.868 46.625", "Si 6.413 7.422 46.098", "Si 5.851 1.713 47.321", "Si 0.705 6.878 47.324", "Er 3.966 2.242 49.485", "Er 1.215 4.995 49.491", "Er 6.364 7.386 49.315", "Si 7.196 2.516 49.227", "Si 1.490 0.526 49.229", "Si 4.027 5.053 48.665", "Si 3.459 7.031 49.893", "Si 6.005 4.482 49.894", "Er 1.565 7.548 52.061", "Er 6.525 2.588 52.061", "Er 3.952 4.975 51.882", "Si 4.786 0.121 51.748", "Si 6.797 5.809 51.748", "Si 1.627 2.650 51.205", "Si 1.063 4.636 52.427", "Si 3.613 2.085 52.427"], "doped": ["Si 1.615 5.769 8.095", "Si 1.963 7.694 9.381", "Si 3.887 3.844 10.742", "Si 3.864 5.769 12.104", "Si 5.792 1.919 13.466", "Si 5.805 3.843 14.829", "Si 0.035 7.693 16.192", "Si 7.744 1.918 17.555", "Si 1.615 1.920 8.095", "Si 1.963 3.845 9.381", "Si 3.887 7.694 10.742", "Si 3.864 1.919 12.104", "Si 5.792 5.768 13.466", "Si 5.806 7.693 14.829", "Si 0.035 3.843 16.192", "Si 7.744 5.768 17.556", "Si 5.465 5.769 8.095", "Si 5.813 7.694 9.381", "Si 0.038 3.844 10.742", "Si 7.714 5.769 12.104", "Si 1.943 1.919 13.466", "Si 1.956 3.843 14.829", "Si 3.884 7.692 16.192", "Si 3.895 1.917 17.555", "Si 5.465 1.920 8.095", "Si 5.813 3.845 9.381", "Si 0.038 7.694 10.742", "Si 7.714 1.919 12.104", "Si 1.943 5.768 13.466", "Si 1.956 7.693 14.829", "Si 3.884 3.843 16.192", "Si 3.895 5.768 17.555", "H 0.142 5.769 7.893", "H 2.182 5.769 6.722", "H 2.180 1.920 6.722", "H 0.142 1.920 7.894", "H 3.991 5.769 7.893", "H 6.031 5.769 6.722", "H 3.992 1.920 7.891", "H 6.032 1.920 6.722", "Si 1.974 5.767 18.918", "Si 1.984 7.692 20.281", "Si 3.913 3.842 21.647", "Si 3.924 5.768 23.009", "Si 5.854 1.916 24.372", "Si 5.861 3.841 25.734", "Si 0.093 7.692 27.110", "Si 0.104 1.929 28.465", "Si 2.039 5.759 29.828", "Si 2.018 -0.013 31.188", "Si 3.980 3.852 32.631", "Si 1.974 1.917 18.918", "Si 1.986 3.842 20.281", "Si 3.913 7.692 21.645", "Si 3.923 1.916 23.010", "Si 5.854 5.765 24.370", "Si 5.870 7.688 25.733", "Si 0.091 3.845 27.095", "Si 0.101 5.760 28.471", "Si 2.041 1.908 29.818", "Si 2.090 3.827 31.184", "Si 3.960 0.024 32.514", "Si 5.823 5.767 18.918", "Si 5.834 7.692 20.281", "Si 7.762 3.841 21.642", "Si 7.774 5.764 23.005", "Si 2.000 1.917 24.371", "Si 2.013 3.842 25.734", "Si 3.942 7.687 27.081", "Si 3.955 1.901 28.451", "Si 5.867 5.772 29.823", "Si 5.899 -0.002 31.188", "Si 0.129 3.814 32.456", "Si 5.823 1.918 18.918", "Si 5.833 3.842 20.281", "Si 7.762 7.691 21.644", "Si 7.773 1.918 23.006", "Si 2.001 5.767 24.370", "Si 2.007 7.691 25.733", "Si 3.940 3.837 27.100", "Si 3.949 5.772 28.452", "Si 5.876 1.920 29.822", "Si 5.857 3.848 31.183", "Si 7.810 -0.033 32.587", "Si 3.995 5.861 33.926", "Si 5.932 1.862 35.298", "Si 5.548 3.784 36.591", "Si 3.961 1.875 33.966", "Si 5.950 5.719 35.251", "Si 6.724 7.634 36.451", "Si 0.159 5.661 33.875", "Si 1.992 1.943 35.286", "Si 2.276 3.903 36.631", "Si 5.865 6.923 38.540", "Si 7.814 1.958 33.875", "Si 2.064 5.822 35.284", "Si 1.508 7.728 36.604", "C 3.891 3.663 37.596", "Er 5.606 4.020 39.398", "Er 3.000 6.739 39.216", "Er 0.345 1.268 39.031", "Si 0.291 4.013 38.035", "Si 3.277 2.368 38.860", "Si 5.159 1.166 39.634", "Si 0.157 6.007 39.459", "Er 3.339 1.714 41.786", "Er 0.618 4.421 41.828", "Er 5.775 6.805 41.653", "Si 6.568 1.947 41.509", "Si 0.929 7.572 41.429", "Si 3.422 4.553 41.073", "Si 2.877 6.527 42.223", "Si 5.403 3.883 42.241", "Er 0.985 6.997 44.383", "Er 5.945 2.033 44.402", "Er 3.367 4.444 44.212", "Si 4.209 7.290 44.095", "Si 6.230 5.247 44.081", "Si 1.014 2.063 43.481", "Si 0.490 4.071 44.730", "Si 3.023 1.550 44.731", "Er 6.311 4.610 46.946", "Er 3.562 7.357 46.946", "Er 0.994 2.043 46.765", "Si 1.801 4.896 46.623", "Si 3.845 2.854 46.618", "Si 6.372 7.420 46.105", "Si 5.813 1.708 47.316", "Si 0.669 6.866 47.313", "Er 3.943 2.236 49.481", "Er 1.195 4.985 49.485", "Er 6.339 7.375 49.306", "Si 7.167 2.507 49.218", "Si 1.467 0.505 49.219", "Si 4.008 5.050 48.677", "Si 3.441 7.028 49.897", "Si 5.992 4.478 49.889", "Er 1.565 7.548 52.061", "Er 6.525 2.588 52.061", "Er 3.952 4.975 51.882", "Si 4.786 0.121 51.748", "Si 6.797 5.809 51.748", "Si 1.627 2.650 51.205", "Si 1.063 4.636 52.427", "Si 3.613 2.085 52.427"]}, "notes_on_the_results": {"warnings": ["At the interface r²SCAN puts C 0.68 eV lower as an interstitial, so the main values aren't those of its lowest site.", "In r²SCAN a site in the first atomic layer of Er₃Si₅ is only 0.01 eV over the interface's lowest and gives a shift of +0.09 eV, so the shift hangs on which is taken.", "At the interface, the lowest site is a distorted one only at the higher density, and the lower density's values take an undistorted one.", "Inside Er₃Si₅, r²SCAN puts C 0.42 eV lower as an interstitial, so the main value from there isn't counted from its lowest site."]}, "run_times": ["r²SCAN relaxation in our DFT code, 38 runs (145 to 146 atoms): 153 to 311 s each on 16 vCPUs (AMD EPYC).", "search of the dopant's sites with the learned potential PET-MAD (145 atoms): 696 s on 16 vCPUs (AMD EPYC).", "r²SCAN single point in our DFT code, 24 runs (2 to 146 atoms): 3 to 432 s each on 16 vCPUs (AMD EPYC).", "HSE06 single point in our DFT code, 7 runs (145 to 146 atoms): 2,488 to 5,384 s each on 60 vCPUs (Intel Xeon).", "HSE06 single point in our DFT code (2 atoms): 7 s on 16 vCPUs (AMD EPYC).", "r²SCAN relaxation in our DFT code, 5 runs (580 atoms): 556 to 1,184 s each on 60 vCPUs (AMD EPYC, Intel Xeon).", "r²SCAN single point in our DFT code, 3 runs (580 atoms): 306 to 938 s each on 32 vCPUs (AMD EPYC).", "run in our DFT code that needed a larger machine, 2 runs (580 atoms): 710 to 850 s each on 32 vCPUs (AMD EPYC).", "r²SCAN single point in our DFT code, 2 runs (580 atoms): 506 to 845 s each on 60 vCPUs (Intel Xeon).", "r²SCAN band edges of a bulk crystal in our DFT code, 2 runs (2 atoms): 5 s each on 16 vCPUs (AMD EPYC).", "HSE06 band edges of a bulk crystal in our DFT code (2 atoms): 7 s on 16 vCPUs (AMD EPYC)."]}